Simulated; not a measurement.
{"series": "recombinative desorption, as the cover of the other sites changes (reaction: Cl* + H* → HCl(g); crystal: Ge; face: (001)-2×1; at the two atoms of one dimer (Ge–Cl and Ge–H))", "what_changes": "the cover of the other sites", "about": "These values are gathered from the members' own records, and the series may have further members that aren't given here. A pair of members is compared in the methods that have both. The methods disagree on it if two put it in opposite orders, each by more than any stated margin, and it's otherwise too close to tell if one is within that margin. Signs are counted likewise. A percentage is null where the mean size is within the margin. Agreement between methods doesn't show that they're right.", "quantities": [{"quantity": "the barrier from the lowest earlier minimum on the surface to the saddle, in eV", "methods_and_checks": [{"for": ["Cl", "H"], "about": "Plane-wave PAW DFT on slabs in the DFT code, with no zero-point terms. A learned potential proposed the structures, r²SCAN+rVV10 converged them, and any other method is a single point on those. This sort of step missed our check against measurements. Against 6 measured barriers to the desorption of H₂ from Si, Ge and diamond, and of HCl and HBr from Ge, with zero-point terms added and the lowest of our mechanisms for each, r²SCAN+rVV10 was off by 0.33 eV on average (15% of their mean size), and too high in 4. On the same structures the error was 0.34 eV (15%) in HSE06-D3(BJ), 0.43 eV (19%) in rev-vdW-DF2, 0.49 eV (21%) in RPBE. Of 8 differences over 0.3 eV between those cases, r²SCAN+rVV10 had the right sign in 8, and was off by 0.63 eV (39%) on average. Most of the references rest on desorption peaks with an assumed prefactor, and are uncertain by about 15%. The largest misses, on diamond, are each for one mechanism. RPBE has no dispersion term, so can put a state that dispersion binds, as it does a large adsorbed molecule, far too high. The methods' agreement is therefore also counted without it. A value “on a cluster” is a hybrid's on the slab, corrected to the named method on a cluster that is cut from it, and so isn't independent of that hybrid's."}, {"for": ["none"], "about": "Plane-wave PAW DFT on slabs in the DFT code, with no zero-point terms. A learned potential proposed the structures, r²SCAN+rVV10 converged them, and any other method is a single point on those. This sort of step missed our check against measurements. Against 6 measured barriers to the desorption of H₂ from Si, Ge and diamond, and of HCl and HBr from Ge, with zero-point terms added and the lowest of our mechanisms for each, r²SCAN+rVV10 was off by 0.33 eV on average (15% of their mean size), and too high in 4. On the same structures the error was 0.34 eV (15%) in HSE06-D3(BJ), 0.43 eV (19%) in rev-vdW-DF2, 0.49 eV (21%) in RPBE. Of 8 differences over 0.3 eV between those cases, r²SCAN+rVV10 had the right sign in 8, and was off by 0.63 eV (39%) on average. Most of the references rest on desorption peaks with an assumed prefactor, and are uncertain by about 15%. The largest misses, on diamond, are each for one mechanism. RPBE has no dispersion term, so can put a state that dispersion binds, as it does a large adsorbed molecule, far too high. The methods' agreement is therefore also counted without it."}], "members": [{"member": "Cl", "r²SCAN+rVV10": 1.6, "HSE06-D3(BJ)": 1.61, "rev-vdW-DF2": 1.32, "RPBE": 1.36, "ωB97M-V on a cluster": 1.83}, {"member": "H", "note": "The path rises with no saddle."}, {"member": "none", "r²SCAN+rVV10": 1.64, "HSE06-D3(BJ)": 1.63, "rev-vdW-DF2": 1.39, "RPBE": 1.41}], "agreement": {"margin": 0.03, "all methods but RPBE and ωB97M-V on a cluster": {"on_each_member's_sign": {"agree": 2, "disagree": 0}, "on_each_pair's_order": {"agree": 0, "disagree": 0, "too_close_to_tell": 1}}, "all methods": {"on_each_member's_sign": {"agree": 2, "disagree": 0}, "on_each_pair's_order": {"agree": 0, "disagree": 0, "too_close_to_tell": 1}}, "HSE06-D3(BJ) against r²SCAN+rVV10": {"on_each_member's_sign": {"agree": 2, "disagree": 0}, "on_each_pair's_order": {"agree": 0, "disagree": 0, "too_close_to_tell": 1}, "mean_difference": 0.0, "mean_absolute_difference_as_percent_of_the_mean_size": 0.6, "mean_absolute_difference_in_changes_between_members_as_percent_of_their_mean_size": 50.0}, "rev-vdW-DF2 against r²SCAN+rVV10": {"on_each_member's_sign": {"agree": 2, "disagree": 0}, "on_each_pair's_order": {"agree": 1, "disagree": 0}, "mean_difference": -0.265, "mean_absolute_difference_as_percent_of_the_mean_size": 16.4, "mean_absolute_difference_in_changes_between_members_as_percent_of_their_mean_size": 75.0}, "RPBE against r²SCAN+rVV10": {"on_each_member's_sign": {"agree": 2, "disagree": 0}, "on_each_pair's_order": {"agree": 1, "disagree": 0}, "mean_difference": -0.235, "mean_absolute_difference_as_percent_of_the_mean_size": 14.5, "mean_absolute_difference_in_changes_between_members_as_percent_of_their_mean_size": 25.0}}}, {"quantity": "the largest rise on the whole way from the reactants to the products, any desorption included, in eV", "methods_and_checks": [{"for": ["Cl", "H"], "about": "Plane-wave PAW DFT on slabs in the DFT code, with no zero-point terms. A learned potential proposed the structures, r²SCAN+rVV10 converged them, and any other method is a single point on those. This sort of step missed our check against measurements. Against 6 measured barriers to the desorption of H₂ from Si, Ge and diamond, and of HCl and HBr from Ge, with zero-point terms added and the lowest of our mechanisms for each, r²SCAN+rVV10 was off by 0.33 eV on average (15% of their mean size), and too high in 4. On the same structures the error was 0.34 eV (15%) in HSE06-D3(BJ), 0.43 eV (19%) in rev-vdW-DF2, 0.49 eV (21%) in RPBE. Of 8 differences over 0.3 eV between those cases, r²SCAN+rVV10 had the right sign in 8, and was off by 0.63 eV (39%) on average. Most of the references rest on desorption peaks with an assumed prefactor, and are uncertain by about 15%. The largest misses, on diamond, are each for one mechanism. RPBE has no dispersion term, so can put a state that dispersion binds, as it does a large adsorbed molecule, far too high. The methods' agreement is therefore also counted without it. A value “on a cluster” is a hybrid's on the slab, corrected to the named method on a cluster that is cut from it, and so isn't independent of that hybrid's."}, {"for": ["none"], "about": "Plane-wave PAW DFT on slabs in the DFT code, with no zero-point terms. A learned potential proposed the structures, r²SCAN+rVV10 converged them, and any other method is a single point on those. This sort of step missed our check against measurements. Against 6 measured barriers to the desorption of H₂ from Si, Ge and diamond, and of HCl and HBr from Ge, with zero-point terms added and the lowest of our mechanisms for each, r²SCAN+rVV10 was off by 0.33 eV on average (15% of their mean size), and too high in 4. On the same structures the error was 0.34 eV (15%) in HSE06-D3(BJ), 0.43 eV (19%) in rev-vdW-DF2, 0.49 eV (21%) in RPBE. Of 8 differences over 0.3 eV between those cases, r²SCAN+rVV10 had the right sign in 8, and was off by 0.63 eV (39%) on average. Most of the references rest on desorption peaks with an assumed prefactor, and are uncertain by about 15%. The largest misses, on diamond, are each for one mechanism. RPBE has no dispersion term, so can put a state that dispersion binds, as it does a large adsorbed molecule, far too high. The methods' agreement is therefore also counted without it."}], "members": [{"member": "Cl", "r²SCAN+rVV10": 1.97, "HSE06-D3(BJ)": 1.92, "rev-vdW-DF2": 1.53, "RPBE": 1.36, "ωB97M-V on a cluster": 1.99}, {"member": "H", "note": "No saddle was found. Its own record lists a doubt.", "r²SCAN+rVV10": 2.12, "HSE06-D3(BJ)": 2.08, "rev-vdW-DF2": 1.72, "RPBE": 1.44, "ωB97M-V on a cluster": 2.16}, {"member": "none", "r²SCAN+rVV10": 1.95, "HSE06-D3(BJ)": 1.9, "rev-vdW-DF2": 1.59, "RPBE": 1.41}], "agreement": {"margin": 0.03, "all methods but RPBE and ωB97M-V on a cluster": {"on_each_member's_sign": {"agree": 3, "disagree": 0}, "on_each_pair's_order": {"agree": 2, "disagree": 0, "too_close_to_tell": 1}}, "all methods": {"on_each_member's_sign": {"agree": 3, "disagree": 0}, "on_each_pair's_order": {"agree": 1, "disagree": 0, "too_close_to_tell": 2}}, "HSE06-D3(BJ) against r²SCAN+rVV10": {"on_each_member's_sign": {"agree": 3, "disagree": 0}, "on_each_pair's_order": {"agree": 2, "disagree": 0, "too_close_to_tell": 1}, "mean_difference": -0.0467, "mean_absolute_difference_as_percent_of_the_mean_size": 2.3, "mean_absolute_difference_in_changes_between_members_as_percent_of_their_mean_size": 5.9}, "rev-vdW-DF2 against r²SCAN+rVV10": {"on_each_member's_sign": {"agree": 3, "disagree": 0}, "on_each_pair's_order": {"agree": 2, "disagree": 0, "too_close_to_tell": 1}, "mean_difference": -0.4, "mean_absolute_difference_as_percent_of_the_mean_size": 19.9, "mean_absolute_difference_in_changes_between_members_as_percent_of_their_mean_size": 47.1}, "RPBE against r²SCAN+rVV10": {"on_each_member's_sign": {"agree": 3, "disagree": 0}, "on_each_pair's_order": {"agree": 1, "disagree": 0, "too_close_to_tell": 2}, "mean_difference": -0.61, "mean_absolute_difference_as_percent_of_the_mean_size": 30.3, "mean_absolute_difference_in_changes_between_members_as_percent_of_their_mean_size": 82.4}, "ωB97M-V on a cluster against r²SCAN+rVV10": {"on_each_member's_sign": {"agree": 2, "disagree": 0}, "on_each_pair's_order": {"agree": 1, "disagree": 0}, "mean_difference": 0.03, "mean_absolute_difference_as_percent_of_the_mean_size": 1.5, "mean_absolute_difference_in_changes_between_members_as_percent_of_their_mean_size": 13.3}}}, {"quantity": "the reaction energy, in eV", "methods_and_checks": [{"for": ["Cl", "H"], "about": "Plane-wave PAW DFT on slabs in the DFT code, with no zero-point terms. A learned potential proposed the structures, r²SCAN+rVV10 converged them, and any other method is a single point on those. This sort of step missed our check against measurements. Against 6 measured barriers to the desorption of H₂ from Si, Ge and diamond, and of HCl and HBr from Ge, with zero-point terms added and the lowest of our mechanisms for each, r²SCAN+rVV10 was off by 0.33 eV on average (15% of their mean size), and too high in 4. On the same structures the error was 0.34 eV (15%) in HSE06-D3(BJ), 0.43 eV (19%) in rev-vdW-DF2, 0.49 eV (21%) in RPBE. Of 8 differences over 0.3 eV between those cases, r²SCAN+rVV10 had the right sign in 8, and was off by 0.63 eV (39%) on average. Most of the references rest on desorption peaks with an assumed prefactor, and are uncertain by about 15%. The largest misses, on diamond, are each for one mechanism. RPBE has no dispersion term, so can put a state that dispersion binds, as it does a large adsorbed molecule, far too high. The methods' agreement is therefore also counted without it. A value “on a cluster” is a hybrid's on the slab, corrected to the named method on a cluster that is cut from it, and so isn't independent of that hybrid's."}, {"for": ["none"], "about": "Plane-wave PAW DFT on slabs in the DFT code, with no zero-point terms. A learned potential proposed the structures, r²SCAN+rVV10 converged them, and any other method is a single point on those. This sort of step missed our check against measurements. Against 6 measured barriers to the desorption of H₂ from Si, Ge and diamond, and of HCl and HBr from Ge, with zero-point terms added and the lowest of our mechanisms for each, r²SCAN+rVV10 was off by 0.33 eV on average (15% of their mean size), and too high in 4. On the same structures the error was 0.34 eV (15%) in HSE06-D3(BJ), 0.43 eV (19%) in rev-vdW-DF2, 0.49 eV (21%) in RPBE. Of 8 differences over 0.3 eV between those cases, r²SCAN+rVV10 had the right sign in 8, and was off by 0.63 eV (39%) on average. Most of the references rest on desorption peaks with an assumed prefactor, and are uncertain by about 15%. The largest misses, on diamond, are each for one mechanism. RPBE has no dispersion term, so can put a state that dispersion binds, as it does a large adsorbed molecule, far too high. The methods' agreement is therefore also counted without it."}], "members": [{"member": "Cl", "r²SCAN+rVV10": 1.97, "HSE06-D3(BJ)": 1.92, "rev-vdW-DF2": 1.53, "RPBE": 1.19, "ωB97M-V on a cluster": 1.99}, {"member": "H", "note": "Its own record lists a doubt.", "r²SCAN+rVV10": 2.12, "HSE06-D3(BJ)": 2.08, "rev-vdW-DF2": 1.72, "RPBE": 1.44, "ωB97M-V on a cluster": 2.16}, {"member": "none", "r²SCAN+rVV10": 1.95, "HSE06-D3(BJ)": 1.9, "rev-vdW-DF2": 1.59, "RPBE": 1.29}], "agreement": {"margin": 0.03, "all methods but RPBE and ωB97M-V on a cluster": {"on_each_member's_sign": {"agree": 3, "disagree": 0}, "on_each_pair's_order": {"agree": 2, "disagree": 0, "too_close_to_tell": 1}}, "all methods": {"on_each_member's_sign": {"agree": 3, "disagree": 0}, "on_each_pair's_order": {"agree": 2, "disagree": 0, "too_close_to_tell": 1}}, "HSE06-D3(BJ) against r²SCAN+rVV10": {"on_each_member's_sign": {"agree": 3, "disagree": 0}, "on_each_pair's_order": {"agree": 2, "disagree": 0, "too_close_to_tell": 1}, "mean_difference": -0.0467, "mean_absolute_difference_as_percent_of_the_mean_size": 2.3, "mean_absolute_difference_in_changes_between_members_as_percent_of_their_mean_size": 5.9}, "rev-vdW-DF2 against r²SCAN+rVV10": {"on_each_member's_sign": {"agree": 3, "disagree": 0}, "on_each_pair's_order": {"agree": 2, "disagree": 0, "too_close_to_tell": 1}, "mean_difference": -0.4, "mean_absolute_difference_as_percent_of_the_mean_size": 19.9, "mean_absolute_difference_in_changes_between_members_as_percent_of_their_mean_size": 47.1}, "RPBE against r²SCAN+rVV10": {"on_each_member's_sign": {"agree": 3, "disagree": 0}, "on_each_pair's_order": {"agree": 2, "disagree": 0, "too_close_to_tell": 1}, "mean_difference": -0.707, "mean_absolute_difference_as_percent_of_the_mean_size": 35.1, "mean_absolute_difference_in_changes_between_members_as_percent_of_their_mean_size": 70.6}, "ωB97M-V on a cluster against r²SCAN+rVV10": {"on_each_member's_sign": {"agree": 2, "disagree": 0}, "on_each_pair's_order": {"agree": 1, "disagree": 0}, "mean_difference": 0.03, "mean_absolute_difference_as_percent_of_the_mean_size": 1.5, "mean_absolute_difference_in_changes_between_members_as_percent_of_their_mean_size": 13.3}}}]}